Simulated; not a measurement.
{"material": "amorphous SiO₂/largely crystalline HfO₂ with an oxide layer of 50% Lu and 50% Tl", "family": "dipole layers between amorphous silica and largely crystalline hafnia", "design": {"dopant": "Tl", "codopant": "Lu", "share": 50}, "added_cations_1e14_per_cm2": {"Lu": 3.63, "Tl": 3.63}, "method": "Learned potentials made this structure. NEP89 quenched the two films, and PET-MAD relaxed them, and then, with every mass set to 25 u, melted the middle of the stack at 5000 K, held it at 3200 K for 4.5 ps, cooled it to 1400 K in 9 ps and then to 100 K, and relaxed it. r²SCAN at 500 eV (PAW, Γ point, dipole correction) then relaxed it for up to 12 steps, towards 0.12 eV/Å. Atoms tagged 0 stayed where the potentials put them, and those tagged 2 moved as one body. The undoped stacks' and crystalline oxides' values were calculated beforehand in the DFT code, with the same PAW files. A threshold shift is the vacuum step of a blank, which is the same stack with a layer of HfO₂, less this stack's.", "check_against_measurements": "This method missed its check: for six elements, differences between mean shifts were 0.32 V off, where 0.25 was allowed and predicting no change gives 0.44. That supports a large change's direction, and not its size. The other quantities are unchecked. No measured shift was compared for Lu. No measured shift was compared for Tl.", "limits": "There is no silicon channel, gate metal or fixed charge, and the layer was put at the interface by hand. The potentials have no explicit long-range electrostatics. PET-MAD's energies favour large dipoles more than r²SCAN's do, so it probably exaggerates differences between layers. The slab's free faces can set its gap. The melt's height is fixed by an assumed volume for each oxide, which the added thickness mostly repeats.", "note": "This is one small glass. Its step scatters from glass to glass by 0.6 to 1.2 V, depending on the layer, so only the mean of many is a prediction. A state's shares are as the DFT code divides it among the atoms, and another division would give other shares.", "zero_of_the_shifts": "The blank only adds HfO₂ to HfO₂, which should shift nothing, yet its vacuum step lies 0.26 ± 0.05 V from that of the stack with no layer, for an unknown cause. So the zero of these shifts is unsure by about that much, and those from the blank were mostly more negative than the measured ones.", "threshold_shift_of_all_cells_V": {"mean": -0.734, "standard_error": 0.084, "cells": 125, "mean_from_the_stack_with_no_layer": -0.454}, "r2SCAN": {"vacuum_step_hafnia_less_silica_eV": -1.449, "slab_gap_eV": 3.938, "highest_filled_state_shares": {"Si": 0.04, "O": 0.71, "Hf": 0.0, "Tl": 0.24, "Lu": 0.01}, "lowest_empty_state_shares": {"Si": 0.0, "O": 0.39, "Hf": 0.6, "Tl": 0.0, "Lu": 0.0}, "threshold_shift_V": -0.573, "largest_force_left_eV_per_angstrom": 0.113, "dopants": {"Lu": {"effective_coordination_number": 5.2, "oxygen_bond_angstrom": 2.206, "share_of_its_oxygens_on_Si": 0.82, "share_of_its_oxygens_on_Hf": 0.29}, "Tl": {"effective_coordination_number": 4.27, "oxygen_bond_angstrom": 2.784, "share_of_its_oxygens_on_Si": 0.91, "share_of_its_oxygens_on_Hf": 0.17}}, "Si_O_Si_bridges": 38, "oxygens_on_one_Si": 20, "O_O_bonds": 0}, "structure_from_the_learned_potentials": {"cell_angstrom": [10.5, 10.5, 29.0], "elements": "Si O Si O Si O Si Si O O O Si O Si O O O Si O O O O Si O Si O O O O Si O O O O O O Si Si Si Si Si O O O O O Si O O O O O O O O O Si O O O Si Si O O O Si O Si O O Si Si O O Hf Hf O O Hf O Hf O O O O Hf Hf O Hf O Hf O O Hf O O O O O Hf O Hf O O O O Hf O O O O Hf O O Hf O O Hf Hf O O Hf O Hf Hf O Hf O O O Hf O O O Hf O O O O O O Hf Hf O Tl Lu Lu O Lu O Tl Tl O O Lu Tl O O O O", "tags": "0101000011111101111111011001100100101110100001111000001000010100110100101212211221211221122211122111212111112212111122111222121212212212221212221111111111111111", "positions_angstrom": [[3.743, 9.258, 7.217], [5.158, 1.911, 10.986], [0.996, 9.025, 6.376], [2.724, 2.602, 10.16], [5.669, 6.847, 7.383], [3.729, 0.395, 7.431], [1.188, 6.043, 6.056], [9.689, 3.949, 5.825], [5.404, 7.308, 11.934], [9.16, 0.998, 13.04], [9.357, 3.655, 12.265], [8.726, 1.12, 9.273], [1.185, 8.13, 10.476], [2.03, 1.346, 10.928], [6.398, 7.084, 8.808], [7.279, 5.818, 12.902], [1.386, 6.613, 14.247], [4.736, 1.33, 15.16], [10.355, 4.535, 9.968], [8.79, 10.337, 10.198], [2.998, 1.024, 12.208], [10.392, 8.703, 13.609], [3.985, 4.706, 6.178], [9.563, 6.826, 17.992], [1.099, 8.195, 14.49], [5.349, 4.508, 5.252], [6.988, 3.467, 7.086], [8.703, 2.487, 10.112], [0.892, 8.466, 16.138], [10.188, 5.199, 8.491], [9.614, 4.097, 7.452], [3.445, 6.661, 15.976], [8.946, 6.193, 8.775], [3.477, 3.138, 6.416], [1.901, 0.095, 9.906], [4.702, 2.614, 8.498], [4.626, 1.135, 12.304], [7.02, 7.308, 12.323], [4.322, 2.994, 10.051], [4.295, 1.884, 7.113], [8.975, 3.925, 10.71], [2.595, 9.152, 6.068], [4.532, 5.652, 7.428], [8.241, 4.316, 5.12], [0.747, 9.041, 7.986], [4.62, 4.422, 10.698], [10.135, 2.262, 12.786], [7.493, 8.635, 13.091], [0.421, 2.742, 14.105], [8.18, 1.117, 6.081], [0.695, 7.567, 5.709], [9.844, 1.242, 8.091], [0.072, 10.287, 5.888], [0.232, 5.026, 5.239], [0.614, 1.787, 11.551], [2.716, 5.594, 5.653], [6.854, 4.629, 5.934], [5.634, 1.477, 6.301], [7.288, 1.22, 8.492], [5.233, 10.17, 12.311], [9.772, 1.103, 6.439], [2.549, 5.691, 14.977], [5.046, 8.304, 6.881], [3.22, 8.6, 8.61], [7.669, 4.886, 10.393], [7.658, 6.387, 9.68], [6.85, 6.189, 6.444], [1.724, 9.054, 9.318], [0.929, 5.877, 7.667], [10.278, 2.436, 5.641], [5.11, 6.619, 15.976], [7.044, 1.832, 6.996], [9.22, 1.265, 20.143], [3.065, 3.062, 21.868], [5.28, 1.401, 18.306], [1.816, 6.554, 23.454], [5.919, 4.809, 23.878], [6.512, 2.751, 19.072], [2.806, 10.128, 19.754], [0.67, 4.805, 23.88], [1.817, 3.057, 23.454], [4.624, 10.22, 15.158], [8.314, 3.056, 21.868], [1.55, 2.725, 17.895], [6.566, 10.376, 18.788], [9.728, 8.305, 22.35], [7.066, 3.057, 23.454], [5.678, 5.22, 16.566], [8.388, 3.236, 19.623], [0.672, 8.305, 23.874], [4.479, 8.309, 22.35], [5.594, 10.058, 22.064], [4.305, 4.69, 20.258], [1.472, 2.726, 15.818], [1.818, 4.909, 19.59], [0.672, 1.307, 23.877], [8.313, 6.56, 21.867], [1.554, 1.341, 20.008], [4.053, 10.086, 18.021], [5.456, 8.503, 18.577], [3.113, 4.81, 23.826], [8.598, 6.52, 19.672], [0.342, 6.553, 22.064], [2.512, 8.99, 14.26], [4.192, 8.498, 20.231], [0.556, 0.966, 16.28], [8.258, 9.886, 19.764], [9.436, 9.973, 18.14], [0.344, 3.057, 22.064], [3.063, 10.056, 21.866], [9.629, 8.354, 20.205], [9.729, 4.805, 22.351], [1.776, 7.982, 19.353], [4.568, 6.559, 18.586], [0.196, 1.29, 18.37], [4.097, 3.117, 18.184], [8.364, 1.31, 23.826], [1.815, 10.055, 23.451], [0.246, 8.386, 18.093], [9.303, 2.725, 18.004], [5.71, 7.942, 16.717], [9.729, 1.308, 22.35], [5.921, 1.307, 23.879], [7.065, 6.558, 23.453], [2.66, 3.119, 19.648], [3.114, 8.307, 23.824], [2.974, 6.444, 19.822], [3.113, 1.309, 23.819], [1.755, 4.671, 15.911], [8.36, 4.808, 23.822], [4.479, 4.808, 22.351], [9.541, 4.798, 20.271], [8.364, 8.308, 23.826], [8.313, 10.059, 21.869], [5.445, 4.65, 18.486], [5.593, 3.058, 22.066], [3.064, 6.558, 21.867], [5.922, 8.31, 23.877], [5.438, 6.858, 14.421], [0.34, 10.056, 22.064], [5.714, 1.755, 16.353], [4.481, 1.307, 22.348], [7.067, 10.057, 23.455], [5.592, 6.559, 22.063], [5.886, 9.669, 9.899], [2.506, 10.122, 16.196], [4.623, 8.699, 13.664], [7.872, 7.467, 10.88], [5.152, 5.256, 12.62], [7.283, 5.106, 19.133], [8.819, 5.554, 14.835], [1.974, 6.037, 11.256], [7.151, 8.038, 19.552], [3.162, 1.698, 15.558], [9.162, 9.568, 12.136], [8.535, 0.301, 15.461], [3.447, 5.03, 13.821], [5.045, 1.958, 13.68], [1.524, 10.125, 18.172], [4.158, 1.225, 20.112]]}, "structure_after_r2SCAN": {"cell_angstrom": [10.5, 10.5, 29.0], "elements": "Si O Si O Si O Si Si O O O Si O Si O O O Si O O O O Si O Si O O O O Si O O O O O O Si Si Si Si Si O O O O O Si O O O O O O O O O Si O O O Si Si O O O Si O Si O O Si Si O O Hf Hf O O Hf O Hf O O O O Hf Hf O Hf O Hf O O Hf O O O O O Hf O Hf O O O O Hf O O O O Hf O O Hf O O Hf Hf O O Hf O Hf Hf O Hf O O O Hf O O O Hf O O O O O O Hf Hf O Tl Lu Lu O Lu O Tl Tl O O Lu Tl O O O O", "tags": "0101000011111101111111011001100100101110100001111000001000010100110100101212211221211221122211122111212111112212111122111222121212212212221212221111111111111111", "positions_angstrom": [[3.743, 9.258, 7.217], [5.127, 1.864, 10.98], [0.996, 9.025, 6.376], [2.709, 2.577, 10.137], [5.669, 6.847, 7.383], [3.729, 0.395, 7.431], [1.188, 6.043, 6.056], [9.689, 3.949, 5.825], [5.446, 7.143, 11.878], [9.136, 0.861, 12.947], [9.321, 3.572, 12.262], [8.725, 1.094, 9.262], [1.205, 8.094, 10.465], [2.009, 1.325, 10.903], [6.398, 7.084, 8.808], [7.341, 5.726, 12.917], [1.344, 6.369, 14.138], [4.742, 1.117, 15.114], [10.343, 4.523, 9.97], [8.77, 10.282, 10.146], [2.952, 1.008, 12.201], [10.365, 8.499, 13.533], [3.985, 4.706, 6.178], [9.596, 6.496, 17.872], [1.073, 7.956, 14.394], [5.349, 4.508, 5.252], [6.988, 3.467, 7.086], [8.71, 2.451, 10.109], [0.878, 8.199, 16.037], [10.188, 5.199, 8.491], [9.614, 4.097, 7.452], [3.376, 6.409, 15.919], [8.946, 6.193, 8.775], [3.477, 3.138, 6.416], [1.899, 0.073, 9.89], [4.702, 2.614, 8.498], [4.582, 1.032, 12.258], [7.04, 7.195, 12.326], [4.308, 2.957, 10.045], [4.295, 1.884, 7.113], [8.969, 3.891, 10.7], [2.595, 9.152, 6.068], [4.532, 5.652, 7.428], [8.241, 4.316, 5.12], [0.747, 9.041, 7.986], [4.615, 4.385, 10.672], [10.089, 2.146, 12.738], [7.422, 8.562, 13.079], [0.357, 2.576, 14.084], [8.18, 1.117, 6.081], [0.695, 7.567, 5.709], [9.844, 1.242, 8.091], [0.072, 10.287, 5.888], [0.232, 5.026, 5.239], [0.584, 1.761, 11.496], [2.716, 5.594, 5.653], [6.854, 4.629, 5.934], [5.634, 1.477, 6.301], [7.288, 1.22, 8.492], [5.117, 10.038, 12.182], [9.772, 1.103, 6.439], [2.502, 5.447, 14.886], [5.046, 8.304, 6.881], [3.22, 8.6, 8.61], [7.659, 4.849, 10.368], [7.652, 6.36, 9.674], [6.85, 6.189, 6.444], [1.727, 9.036, 9.314], [0.929, 5.877, 7.667], [10.278, 2.436, 5.641], [5.037, 6.351, 15.891], [7.044, 1.832, 6.996], [9.246, 0.928, 20.045], [3.067, 2.723, 21.76], [5.295, 1.08, 18.238], [1.818, 6.215, 23.346], [5.922, 4.469, 23.77], [6.496, 2.437, 19.02], [2.81, 9.8, 19.654], [0.672, 4.466, 23.773], [1.819, 2.717, 23.346], [4.605, 10.008, 15.063], [8.317, 2.716, 21.761], [1.516, 2.447, 17.828], [6.573, 10.053, 18.723], [9.73, 7.965, 22.242], [7.069, 2.718, 23.347], [5.586, 4.924, 16.44], [8.381, 2.905, 19.51], [0.674, 7.966, 23.767], [4.481, 7.969, 22.242], [5.596, 9.719, 21.957], [4.327, 4.363, 20.15], [1.463, 2.479, 15.764], [1.841, 4.587, 19.51], [0.674, 0.968, 23.769], [8.316, 6.22, 21.76], [1.57, 1.012, 19.918], [4.054, 9.777, 17.927], [5.469, 8.194, 18.492], [3.115, 4.471, 23.718], [8.613, 6.175, 19.535], [0.344, 6.214, 21.957], [2.492, 8.741, 14.165], [4.205, 8.166, 20.134], [0.593, 0.678, 16.185], [8.275, 9.546, 19.655], [9.439, 9.645, 18.03], [0.347, 2.718, 21.956], [3.065, 9.717, 21.759], [9.653, 8.017, 20.089], [9.731, 4.465, 22.243], [1.801, 7.657, 19.241], [4.593, 6.236, 18.504], [0.2, 0.97, 18.286], [4.093, 2.781, 18.088], [8.366, 0.971, 23.718], [1.818, 9.716, 23.344], [0.257, 8.063, 17.997], [9.272, 2.365, 17.891], [5.686, 7.646, 16.634], [9.732, 0.968, 22.243], [5.923, 0.967, 23.772], [7.067, 6.218, 23.345], [2.674, 2.798, 19.56], [3.116, 7.968, 23.717], [2.996, 6.121, 19.717], [3.115, 0.969, 23.712], [1.71, 4.429, 15.827], [8.363, 4.469, 23.715], [4.481, 4.469, 22.243], [9.537, 4.462, 20.164], [8.366, 7.968, 23.718], [8.315, 9.719, 21.761], [5.447, 4.325, 18.359], [5.595, 2.718, 21.958], [3.066, 6.218, 21.76], [5.924, 7.97, 23.769], [5.337, 6.636, 14.336], [0.342, 9.716, 21.957], [5.747, 1.494, 16.298], [4.483, 0.968, 22.241], [7.069, 9.718, 23.348], [5.595, 6.22, 21.955], [5.936, 9.679, 9.82], [2.504, 9.863, 16.107], [4.608, 8.522, 13.543], [7.914, 7.407, 10.898], [5.199, 5.087, 12.632], [7.31, 4.772, 18.956], [8.994, 5.199, 14.721], [2.03, 5.951, 11.142], [7.177, 7.704, 19.43], [3.175, 1.488, 15.517], [9.148, 9.406, 12.063], [8.565, 0.081, 15.392], [3.42, 4.784, 13.747], [5.064, 1.775, 13.653], [1.521, 9.808, 18.085], [4.172, 0.895, 20.027]]}, "run_times": ["melt and quench of 2 cells with the learned potential PET-MAD, 64 runs (160 atoms): 1,968 to 5,215 s each on 4 vCPUs (AMD EPYC, Intel Xeon).", "r²SCAN relaxation, 125 runs (160 atoms): 128 to 1,288 s each on 16 vCPUs (AMD EPYC, Intel Xeon).", "HSE06 single point, 4 runs (160 atoms): 514 to 918 s each on 16 vCPUs (AMD EPYC, Intel Xeon)."]}